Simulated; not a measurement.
{"formula": "Sr6YFe(BO3)6", "space_group": "R-3", "property": "lattice thermal conductivity", "of": {"temperature_K": 600}, "method": {"name": "the phonons' Boltzmann equation with three-phonon, four-phonon and isotope scattering but none by spins, and wave-like tunnelling between branches, on forces from r²SCAN+U", "program": "The DFT code, phono3py 4.13 and FourPhonon 1.3, with our own scripts for the force constants", "known_error": "In our test of r²SCAN near 300 K on 7 crystals with such strongly damped phonons, it was typically a factor of 1.4 from the measured value, and mostly too low. None of those was a metal or a magnet, or held hydrogen."}, "notes": ["The crystal is taken as perfectly ordered, and any mixing of its elements on one kind of site, as in a solid solution, would usually lower the conductivity, and greatly if their masses differ widely.", "The conductivity is a mean over directions, for the perfect lattice as it is at 0 K, whether or not that survives to this temperature.", "The force constants were fitted to the forces in 48 randomly displaced supercells, with Born charges found by perturbation theory with PBEsol+U, on the crystal as relaxed in that, with a U of 3.5 eV on Fe.", "The forces are those of the ferromagnetic state that was calculated, at 0 K. Heat that the spins carry is left out, and so is their scattering of phonons. That scattering would lower the lattice's part, above all where the spins are disordered. In our test at 300 K, MnF₂, MnO and MnTe, and NiO and Fe₂O₃ with a U, came out at 0.7 to 1.4 times their measured conductivities, but Cr₂O₃ at 3.4 times.", "The strongest bonds set the cubic forces' share, which says little of a loosely held atom.", "The carriers' medians are weighted by the heat that each mode carries, and that of the free path needn't be the product of the other two. These medians follow whichever modes still carry the heat, so more scattering can raise them.", "Branches are counted from the lowest at each wavevector.", "The phonons' mesh has 135 wavevectors, and a listed mode's share of the heat is that of all its equivalent wavevectors together. The modes nearest Γ also stand for the longer waves that the mesh misses, so their shares, and those of the lowest frequencies, depend on the mesh. The four-phonon rates are sampled at random, so the lifetime and share of a mode that is scattered mostly that way can be far off.", "Tunnelling between branches is in the conductivity, and is left out of the shares of the heat and of the medians.", "The grains' walls are taken to scatter every phonon. The values by axis within one grain have the bulk crystal's tunnelling.", "An element's sites are numbered in the order in which the structure lists them.", "The heat capacity and the diffusivity too are the vibrations' alone.", "Wavevectors q are in the reciprocal axes of the conventional cell.", "The remaining notes are on the crystal's structure and ground state.", "In our tests on oxides, the gap in r²SCAN with a U missed measured ones by 0.5 eV on average, and was about as often too wide as too narrow.", "r²SCAN+U can choose the wrong magnetic order, or give one to a crystal that really has none."], "caution": "Some of these results are doubtful; see the notes after them.", "structure": {"cell": {"a": 12.202, "c": 9.182}, "sites": [["Sr", "18f", 0.043, 0.4714, 0.3062], ["Y", "3a", 0, 0, 0], ["Fe", "3b", 0, 0, 0.5], ["B", "18f", 0.0574, 0.1939, 0.2403], ["O", "18f", 0.0055, 0.263, 0.1904], ["O", "18f", 0.0341, 0.872, 0.1496], ["O", "18f", 0.0461, 0.1596, 0.386]], "relaxed_in": "r²SCAN+U (U = 2.5 eV on Fe)", "starting_structure": "a calculated one from the Materials Cloud three-dimensional crystals database, as copied in the data set Massive Atomic Diversity"}, "values": {"conductivity_W_per_m_K": 1.2, "conductivity_by_axis_W_per_m_K": {"a": 1.2, "b": 1.2, "c": 1.4}, "isotopically_pure_conductivity_W_per_m_K": 1.2, "conductivity_in_100_nm_grains_W_per_m_K": 1.2, "conductivity_by_axis_within_one_100_nm_grain_W_per_m_K": {"a": 1.1, "b": 1.1, "c": 1.3}, "frequency_below_which_heat_is_carried_in_100_nm_grains_cm-1": {"50%": 55, "90%": 209}, "percent_of_heat_by_the_lowest_three_branches_in_100_nm_grains": 77, "lattice_thermal_diffusivity_mm2_per_s": 0.42, "isochoric_heat_capacity_MJ_per_m3_K": 2.91, "heat_carriers": {"median_free_path_nm": 7.9, "median_speed_km_per_s": 2.9, "median_lifetime_ps": 2.3, "percent_of_heat_capacity_that_carries_half_the_heat": 0.43}, "frequency_below_which_heat_is_carried_cm-1": {"50%": 54, "90%": 184}, "percent_of_heat_by_frequency_cm-1": {"0 to 50": 46, "50 to 100": 35, "100 to 150": 7, "150 to 200": 2, "200 to 250": 2, "250 to 300": 2, "300 to 350": 1, "over 350": 4}, "percent_of_heat_by_branch": {"1": 32, "2": 32, "3": 15, "4": 1, "5": 1, "6": 0, "7 to 96": 19}, "modes_that_carry_the_most_heat": [{"branch": 1, "at": "q = (1/3, 0, 0)", "equivalent_wavevectors": 6, "frequency_cm-1": 31, "speed_km_per_s": 2.9, "lifetime_ps": 6.6, "percent_of_heat": 7.9}, {"branch": 2, "at": "q = (0, 1/3, 1/5)", "equivalent_wavevectors": 6, "frequency_cm-1": 43, "speed_km_per_s": 3.1, "lifetime_ps": 6.5, "percent_of_heat": 6.8}, {"branch": 2, "at": "q = (1/3, 0, 0)", "equivalent_wavevectors": 6, "frequency_cm-1": 36, "speed_km_per_s": 3.4, "lifetime_ps": 4.3, "percent_of_heat": 6.8}, {"branch": 1, "at": "q = (0, 1/3, 1/5)", "equivalent_wavevectors": 6, "frequency_cm-1": 39, "speed_km_per_s": 3.0, "lifetime_ps": 5.9, "percent_of_heat": 5.9}, {"branch": 3, "at": "q = (1/3, 0, 0)", "equivalent_wavevectors": 6, "frequency_cm-1": 57, "speed_km_per_s": 4.8, "lifetime_ps": 1.8, "percent_of_heat": 5.9}, {"branch": 2, "at": "q = (1/3, 0, 1/5)", "equivalent_wavevectors": 6, "frequency_cm-1": 43, "speed_km_per_s": 3.1, "lifetime_ps": 4.7, "percent_of_heat": 4.9}, {"branch": 3, "at": "q = (0, 0, 1/5)", "equivalent_wavevectors": 2, "frequency_cm-1": 48, "speed_km_per_s": 6.2, "lifetime_ps": 3.2, "percent_of_heat": 3.8}, {"branch": 1, "at": "q = (1/3, 0, 1/5)", "equivalent_wavevectors": 6, "frequency_cm-1": 41, "speed_km_per_s": 3.2, "lifetime_ps": 2.8, "percent_of_heat": 3.2}], "heat_capacity_weighted_anharmonic_linewidth_percent_of_frequency": 6.0, "cubic_forces_at_classical_thermal_displacements_percent_of_harmonic": 19, "four_phonon_percent_of_heat_carrying_phonons_scattering": 17, "tunnelling_percent_of_conductivity": 45}, "ground_state": {"method": "r²SCAN+U", "program": "dft", "energy_above_hull_meV_per_atom": 0, "magnetic_order": "ferromagnetic", "kind_of_order_is_decided_in_this_method": false}, "notes_on_the_results": {"notes": ["The conductivity would be 13% higher without four-phonon scattering, and unchanged in the relaxation-time approximation.", "Our own correction for the longest sound waves, which phono3py's mesh samples poorly, gives 12% of the conductivity.", "Tunnelling isn't calculated again for the mean values without four-phonon scattering, with one isotope of each element and in grains, but is held at 0.56 W/(m K).", "By the fitted force constants, the lowest optical mode at Γ is 93 cm⁻¹, moving the atoms mostly perpendicular to c, with 84% of its kinetic energy on Sr and 14% on O; and the lowest mode of the waves that double the cell, at q = (1/2, 0, 1/2), is 65 cm⁻¹, with 68% of its kinetic energy on Sr and 21% on O (11% on O3).", "At 600 K its phonons are strongly damped. Heat then also shifts their frequencies, which is left out, and can change the value by a third or more.", "A separate calculation of its harmonic spectrum, by frozen waves, found no imaginary mode at its own wavevectors.", "The remaining notes are on the crystal's structure and ground state.", "The magnetic order is undecided, since the lowest states are too close to rank with confidence. The spins lie 7.7 Å or more apart and hardly couple, so they would be paramagnetic at all but the lowest temperatures."]}, "run_times": {"this_property": ["Drawing of randomly displaced supercells: 2 s on 4 vCPUs (AMD EPYC).", "r²SCAN+U single point, 52 runs (spin-polarised): from 13 s (96 atoms, 2 k-points) to 2.0 min (160 atoms, 2×2×2 k-mesh) on 16 vCPUs (AMD EPYC), summing to 30 min.", "PBEsol+U single point (32 atoms, 3×3×3 k-mesh, spin-polarised): 13 s on 4 vCPUs (AMD EPYC).", "PBEsol+U single point (32 atoms, 100 k-points, spin-polarised): 11 s on 16 vCPUs (AMD EPYC).", "PBEsol+U relaxation (32 atoms, 3×3×3 k-mesh, spin-polarised, 7 steps): 14 s on 16 vCPUs (AMD EPYC).", "PBEsol+U single point with band energies, 5 runs (32 atoms, 100 k-points, spin-polarised): from 16 s (bands at 19 k-points) to 33 s (bands at 52 k-points) on 16 vCPUs (AMD EPYC), summing to 1.7 min.", "PBEsol+U DFPT permittivity and Born charges with their ground state (32 atoms, 54 k-points, 96-point k-mesh for the field's response in a reduced basis, spin-polarised): 6.2 min on 16 vCPUs (AMD EPYC).", "phono3py and FourPhonon, phonon Boltzmann transport with three-phonon scattering and randomly sampled four-phonon processes, after a fit of force constants to given forces (32 atoms, 135 three-phonon q-points): 6.9 min on 16 vCPUs (AMD EPYC).", "Together these used 12 vCPU-hours."]}}